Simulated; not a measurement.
{"formula": "BaAu4In", "space_group": "C2/m", "property": "optical response and colour of a metal", "method": {"name": "r²SCAN", "program": "dft", "known_error": "In our tests on 21 metals, its reflectance near 633 nm missed the measured one by 4 percentage points in the median, but by 19 to 28 in copper, TiN and AuAl₂, and in an earlier test by 38 in VN."}, "notes": ["The spectrum is that of independent particles, without local fields or spin–orbit coupling. The free electrons' damping isn't calculated, but taken as 0.1 eV. The transitions between bands are smeared by 0.1 eV, and their lifetimes, which would smooth peaks and dips, are left out.", "A reflectance is a flat surface's at normal incidence, and the colour is that of its mirror reflection in daylight. They and ε are means over polarisations. The film is free-standing and has that mean ε, and the sunlight is AM1.5G. The sphere is far smaller than the wavelength, and a value for a range is a mean over photon energy.", "r²SCAN puts the filled d bands of Au too high, so any transitions from them begin too low, in a true metal by some tenths of an eV.", "The lowest plasmon is taken as the first energy at which ε₁ rises through zero with an ε₂ under 2, or under 5 if that zero is sharp."], "values": {"unscreened_plasma_energy_of_free_electrons_eV": 3.79, "least_unscreened_plasma_energy_over_polarisations_eV": 3.28, "polarisation_of_plasmon_and_onset": "in the direction in which the crystal conducts best", "lowest_plasmon_eV": null, "interband_onset_eV": null, "reflectance_percent": {"450 nm": 56, "550 nm": 62, "633 nm": 67, "650 nm": 68}, "permittivity_at_633_nm": {"ε1": -11, "ε2": 15}, "interband_ε2": {"0.5 eV": 79, "0.75 eV": 51, "1 eV": 41, "1.25 eV": 34, "1.5 eV": 29, "2 eV": 14, "3 eV": 6.8, "5 eV": 5.1}, "plasmonic_quality_−ε1/ε2_at_633_nm": 0.77, "colour_CIELAB": {"L*": 83, "a*": 1, "b*": 6, "C*": 6}, "sunlight_absorbed_by_an_opaque_piece_percent": 34, "daylight_through_a_10_nm_film_percent": 32, "width_of_hyperbolic_range_eV": 0.0, "absorption_of_a_small_sphere_in_water_um2_per_um3": {"400 to 700 nm": 26, "700 to 1350 nm": 4.4}, "mean_interband_ε2_from_800_to_2500_nm": 44}, "structure": {"cell": {"a": 10.501, "b": 7.629, "c": 7.51, "beta": 107.13}, "sites": [["Ba", "4i", 0.1881, 0, 0.7725], ["Au", "4g", 0, 0.318, 0], ["Au", "4i", 0.1181, 0, 0.1655], ["Au", "8j", 0.1107, 0.2725, 0.4137], ["In", "4i", 0.3893, 0, 0.2776]], "relaxed_in": "r²SCAN", "starting_structure": "a calculated one from the Alexandria database"}, "ground_state": {"method": "r²SCAN", "program": "dft", "energy_above_hull_meV_per_atom": 40, "magnetic_order": "none"}, "notes_on_the_results": {"notes": ["The free electrons' plasma energy is 3.79 eV (4.3 at 33° from a, 3.8 at 50° from c and 3.3 along b). The plasmon is given for light polarised in the direction in which the crystal conducts best. That polarisation's ε₁ first rises through zero at 3.76 eV, but with an ε₂ of 5.2 that is too damped to count as a plasmon. That polarisation has no plasmon up to 20 eV.", "For light polarised in the direction in which the crystal conducts best, the ε₂ of the transitions between bands is already over 1 at 0.3 eV, the lowest energy that is looked at, so no onset is given.", "At 633 nm, depending on the polarisation, the reflectance runs from 63 to 72%, a contrast of 9 points.", "The absorption of a small sphere of it in water has no strong, clear peak between 0.5 and 5 eV, but rises to 82 μm² per μm³ by 5 eV. The sphere's plasmon needs ε₁ near −3.5 and a small ε₂.", "From 3.66 eV to 4.98 eV, ε₁ is negative for one polarisation and positive for another, and that is the widest of several such stretches. But to count as hyperbolic it has to be larger in size than ε₂ in both, and no such range is 0.05 eV wide. Within that stretch it comes nearest at 4.12 eV, where ε is −1.7 + 5.5i at 29° from c and 1.2 + 5.4i at 12° from a."]}, "run_times": {"this_property": ["r²SCAN single point with independent-particle optics (12 atoms, 245 k-points, 191 bands, k·p interpolation between the k-points): 55 s on 16 vCPUs (AMD EPYC)."]}}